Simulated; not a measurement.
{"formula": "NiS2", "space_group": "Pa-3", "property": "the gap and the moments in a hybrid functional", "method": {"name": "a hybrid functional, starting from the crystal as relaxed in r²SCAN", "program": "dft", "settings": {"hybrid": "PBE0"}, "run_in": "PBE0", "as_run": ["The DFT code calculated the crystal as relaxed in r²SCAN, with no atom moved and in its magnetic order, in PBE0, which has 25% exact exchange at every range, with the rest of exchange and correlation from PBE."], "in_general": "Bands and any moments are made self-consistent in the hybrid from the ground state's magnetic order, with atoms held and without spin–orbit coupling. The less a crystal screens, the more exact exchange it needs. In our tests against 125 nonmagnetic solids' measured gaps, HSE06 was mostly nearer where PBE0 gave under 5 eV, which averaged 0.5 too wide. PBE0 was nearer above. Beyond 6.5 eV both fell short. The DFT code gives the levels and the moments, and our own scripts find the band edges among them."}, "notes": ["The DFT code calculated the crystal as relaxed in r²SCAN, with no atom moved and in its magnetic order, in PBE0, which has 25% exact exchange at every range, with the rest of exchange and correlation from PBE."], "values": {"band_gap_by_PBE0_in_eV": 2.99}, "structure": {"cell": {"a": 5.695}, "sites": [["Ni", "4a", 0, 0, 0], ["S", "8c", 0.3953, 0.3953, 0.3953]], "relaxed_in": "r²SCAN", "starting_structure": "a measured one from the Crystallography Open Database"}, "notes_on_the_results": {"notes": ["Band gap (PBE0): 2.99 eV, indirect. The least direct gap is 3.24 eV. That is in the zone of the magnetic cell, which is twice as large as the crystal's primitive cell and folds its bands. r²SCAN's own gap is 0.55 eV, and its least direct gap is 0.82 eV.", "Moments in PBE0: Ni 1.50 (1.30 before) μB, with a net moment of 0.00 μB per formula unit."]}, "run_times": {"this_calculation": ["PBE0 single point (24 atoms, 3×3×3 k-mesh, spin-polarised): 13 min on 16 vCPUs (Intel Xeon).", "PBE0 single point with band energies (24 atoms, 3×3×3 k-mesh, bands at 5 k-points, spin-polarised): 5.9 min on 16 vCPUs (AMD EPYC).", "Together these used 5.0 vCPU-hours."]}}